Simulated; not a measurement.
{"formula": "C6H14N4S2", "space_group": "P-1", "property": "refractive index and optical absorption", "method": {"name": "r²SCAN+rVV10 by independent particles, moved to HSE06's gap, without excitons, local fields, phonons or spin–orbit coupling", "program": "dft", "known_error": "In our tests on three crystals of molecules or rare-gas atoms the refractive index was 6 to 9% too high, partly because their relaxed cells are denser than the measured ones."}, "notes": ["Local fields, which are strong in a molecule or a molecular ion, would lower the index most along its bonds, and can halve the birefringence.", "The onsets rest on HSE06's gap, which is too narrow in such crystals, and leave out excitons, which lower a real edge and so take back much of that error, or reverse it. In our two tests, that gap lay 0.3 and 0.4 eV above the measured edge of absorption.", "Coordinates of k are in the reciprocal axes of the conventional cell.", "The remaining notes are on the crystal's structure and ground state.", "In a crystal of molecules, the gap in r²SCAN+rVV10 was typically 35 to 45% narrower than by G₀W₀ in our tests."], "structure": {"cell": {"a": 6.645, "b": 9.054, "c": 9.548, "alpha": 68.32, "beta": 81.65, "gamma": 76.28}, "sites": [["C", "2i", 0.1298, 0.2677, 0.3268], ["C", "2i", 0.1684, 0.2651, 0.1676], ["C", "2i", 0.2071, 0.6731, 0.2203], ["C", "2i", 0.2187, 0.1008, 0.0044], ["C", "2i", 0.2256, 0.5555, 0.697], ["C", "2i", 0.3342, 0.0401, 0.6673], ["H", "2i", 0.0107, 0.0806, 0.1969], ["H", "2i", 0.0596, 0.3581, 0.0896], ["H", "2i", 0.0976, 0.7206, 0.5024], ["H", "2i", 0.1044, 0.187, 0.9277], ["H", "2i", 0.1547, 0.8061, 0.6202], ["H", "2i", 0.1595, 0.4575, 0.6943], ["H", "2i", 0.1877, 0.3685, 0.3316], ["H", "2i", 0.2131, 0.1558, 0.4057], ["H", "2i", 0.2268, 0.9783, 0.0069], ["H", "2i", 0.2395, 0.5456, 0.8124], ["H", "2i", 0.2618, 0.0148, 0.2323], ["H", "2i", 0.3244, 0.2866, 0.1258], ["H", "2i", 0.3699, 0.1342, 0.969], ["H", "2i", 0.3791, 0.5515, 0.6385], ["N", "2i", 0.0922, 0.7129, 0.6157], ["N", "2i", 0.1255, 0.6946, 0.3311], ["N", "2i", 0.1585, 0.1061, 0.1586], ["N", "2i", 0.2219, 0.9507, 0.6853], ["S", "2i", 0.3136, 0.6432, 0.0656], ["S", "2i", 0.4857, 0.1658, 0.6419]], "relaxed_in": "r²SCAN+rVV10", "starting_structure": "a measured one from the Crystallography Open Database"}, "values": {"refractive_index_at_long_wavelengths": 1.72, "electronic_permittivity": 2.95, "refractive_index_at_589_nm": 1.75, "refractive_index_at_589_nm_by_polarisation": {"at 57° from a": 1.6, "at 23° from c": 1.81, "at 33° from a": 1.83}, "birefringence_at_long_wavelengths": 0.205, "birefringence_at_589_nm": 0.229, "abbe_number": 31, "onset_of_direct_absorption_at_1_per_μm_eV": 5.6, "onset_above_band_gap_eV": 0.03, "onset_of_direct_absorption_at_10_per_μm_eV": 5.82, "direct_absorption_at_589_nm_per_μm": 0, "efficiency_of_an_ideal_solar_cell_0.5_μm_thick_by_direct_absorption_percent": 0.0}, "ground_state": {"method": "r²SCAN+rVV10", "program": "dft", "energy_above_hull_meV_per_atom": 154, "magnetic_order": "none"}, "notes_on_the_results": {"notes": ["Every transition is moved up by 0.85 eV, which makes the least direct gap 5.60 eV, as in HSE06. The band gap in HSE06 is 5.57 eV, and without phonons nothing is absorbed between the two.", "The transition across r²SCAN+rVV10's least direct gap, at a point near k = (0.16, 0.2, 0.04), is weak: its Kane energy 2|p|²/m is 0.05 eV, as a mean over polarisations. The first transition at that point whose mean Kane energy is 1 eV or more lies 0.49 eV higher.", "Some polarisation reaches 1 per μm at 5.60 eV, and at 5.75 eV all of them do, a spread of 0.15 eV. The first polarisation lies at 47° from c and the last at 43° from a, 66° apart.", "Up to 13 eV, the mean ε₂, smoothed by 0.1 eV, has peaks of 7.2 at 6.4 eV and 3.2 at 12.2 eV."]}, "run_times": {"this_property": ["HSE06 single point with band energies (52 atoms, 12 k-points, bands at 9 k-points): 29 s on 16 vCPUs (AMD EPYC).", "r²SCAN+rVV10 single point with independent-particle optics (52 atoms, 36 k-points, 18-point k-mesh for the optics, 196 bands, k·p interpolation between the k-points): 23 s on 16 vCPUs (AMD EPYC).", "r²SCAN+rVV10 single point with independent-particle optics (52 atoms, 36 k-points, 1 k-point for the optics, 85 empty bands): 27 s on 16 vCPUs (AMD EPYC).", "Together these used 21 vCPU-minutes."]}}